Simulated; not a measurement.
{"formula": "HgBF4", "space_group": "C2/m", "property": "band gap", "method": {"name": "HSE06, without phonons or spin–orbit coupling, but for the values that name the coupling", "program": "dft", "known_error": "In our tests on crystals of molecules or rare-gas atoms, HSE06's gap was 2 to 4.6 eV narrower than our G₀W₀'s and 3.8 narrower than one measured band gap, though 0.3 above one edge of absorption."}, "notes": ["HSE06's band edges were sought on its k-mesh, at points where the ground state's bands lie at or near their edges, and where its own levels pointed to a narrower gap. So a place that symmetry doesn't fix is usually taken from those bands, and is only rough.", "The change that spin–orbit coupling makes to the gap is from HSE06 made self-consistent with it.", "Coordinates of k are in the reciprocal axes of the conventional cell."], "structure": {"cell": {"a": 6.861, "b": 6.786, "c": 7.81, "beta": 115.65}, "sites": [["Hg", "4i", 0.0681, 0, 0.1786], ["B", "4i", 0.3926, 0, 0.6811], ["F", "4i", 0.211, 0, 0.5004], ["F", "4i", 0.3172, 0, 0.8192], ["F", "8j", 0.019, 0.3326, 0.6974]], "relaxed_in": "r²SCAN+rVV10", "starting_structure": "a guess, made by putting other elements into another crystal's structure, and relaxing or resizing it with learned potentials"}, "values": {"band_gap_eV": 4.15, "gap_type": "indirect", "valence_top_at": "near k = (0, 0.7, 0.5)", "conduction_bottom_at": "zone-boundary point k = (0, 0, 0.5)", "least_direct_gap_eV": 4.54, "least_direct_gap_at": "zone-boundary point k = (0, 0, 0.5)", "band_gap_with_spin_orbit_eV": 4.14, "least_direct_gap_with_spin_orbit_eV": 4.53}, "ground_state": {"method": "r²SCAN+rVV10", "program": "dft", "energy_above_hull_meV_per_atom": 0, "band_gap_eV": 3.36, "band_gap_with_spin_orbit_eV": 3.33, "magnetic_order": "none"}, "run_times": {"this_property": ["HSE06 single point with band energies, 2 runs (12 atoms): 12 s (30 k-points, bands at 1 k-point) and 13 s (45 k-points, bands at 6 k-points) on 16 vCPUs (Intel Xeon).", "HSE06+SOC single point with band energies (12 atoms, 30 k-points, bands at 1 k-point): 96 s on 16 vCPUs (Intel Xeon).", "Together these used 32 vCPU-minutes."]}}